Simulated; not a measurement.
{"conductor": "TiSi2 (C54)", "space_group": "Fddd", "boundary": "(131) twin boundary", "disorientation_deg": 67, "guest": "Cl in place of Si", "series": ["The resistance that guests add to the (131) twin boundary of TiSi2 (C54)", "The resistance that Cl adds to conductors' grain boundaries"], "method": "Landauer transmission at zero bias between two semi-infinite perfect crystals, from plane-wave PAW DFT in our DFT code, in r²SCAN, PBEsol and LAK (the meta-GGA of Lebeda, Aschebrock and Kümmel), all on one structure. The junction's potential comes from a slab of 132 atoms, with about 15 Å or more of each crystal, k-points that span 38 Å or more, a Gaussian smearing of 0.1 eV and no search for lower electronic states. Each crystal's potential comes from a bulk run of its own. The plane waves fade out smoothly around 360 eV in r²SCAN, 390 eV in PBEsol and 570 eV in LAK. The conductance per area, G, is averaged over the electrons' energies at 300 K, with the atoms at rest, and is summed over 749 inequivalent k-points in r²SCAN, which the program refined. With G₁ and G₂ the perfect crystals' ballistic conductances, the specific resistance is 1/G − (1/G₁ + 1/G₂)/2, a formula that takes the arriving electrons' directions to be randomised. 1 fΩ m² is 10⁻¹⁵ Ω m². Those sizes and methods are of the cell with 2.74 guests per nm². The clean boundary has the same cutoffs, in its own repeat.", "structure_found_by": "The clean boundary is flat, ordered and at 0 K. 1,175 trials on interatomic potentials, ranked by the learned potential PET-MAD, proposed its forms, at the crystal's own composition. r²SCAN relaxed the best in a periodic bicrystal, whose boundaries are about 14 Å apart, and this is the lowest that ended soundly, or the simplest that ties with it. It was then set between two perfect crystals at r²SCAN's lattice, which were held at the offset of that bicrystal's grains, and r²SCAN relaxed the 21 Å between them again, in a slab with about 7 Å or more of each. At 1.37 guests per nm², a learned potential proposed the guest's sites, r²SCAN relaxed 7 of them, and the lowest sound one was taken. Each denser cell starts from that site in a smaller repeat, with no new search, so it needn't be the lowest form at its coverage, and whether it would form wasn't calculated. Every cell was relaxed as a bicrystal with guests at one of its two boundaries, whose grains could part and slide, and then between perfect crystals as the clean one was. The guests are an ordered array, and not a random one. The dilute guest had no moment over 0.1 μB, so no cell has spin.", "tests": "On 15 ordered grain boundaries in 11 conductors, 25 Å of each crystal in the slab changed the resistance by at most 0.5%. Relaxing a region about 10 Å thicker around each of those boundaries changed its resistance by at most 2%. As a second code, SIESTA with TBtrans repeated 200 of our smaller ordered boundaries in PBEsol, on the same structures and by the same formula. Of those, 95 had a guest, and 183 were drawn at random. It gave no result on 2 more. Our DFT code's whole resistance differed from SIESTA's by a median 1.3%, and by at most 20%. In seven null tests, in which the guest was the host's own atom in a shaken supercell, the resistance came within 1.5% of the clean boundary's, and our margin for a real change is twice that. Without the refined run, what the guests add in the main method moved by a median 0.2% of the clean boundary's resistance, and by at most 3%, in 51 cells of 19 cases. A null test at copper's coherent twin was then 3.6% off, so without that run the margin is 7% at a boundary that reflects under a tenth.", "lab_check": "We found no usable measurement of what a known amount of an impurity adds to a boundary's resistance. On elemental metals' clean boundaries this method missed its lab check, as in earlier studies, since real polycrystals resisted up to several times as much.", "the_dilute_site": {"about": "In r²SCAN, PBEsol and RPBE, on r²SCAN's structures, scaled to each method's lattice, at a fixed length and at 0 K. A negative energy favours the boundary over the guest's lowest such site in the bulk. In 20 tests, twice the area moved such an energy by about 0.04 eV on average (3 to 6% of the mean size), and by 0.2 eV at most. The lab check above isn't of these energies.", "sort": "in place of Si", "distance_from_the_boundary's_plane_A": 0.49, "segregation_energy_eV": {"r²SCAN": -0.36, "PBEsol": -0.28, "RPBE": -0.37}}, "by_coverage": [{"guests_per_nm2": 1.37, "guests'_spacing_along_their_rows_and_between_those_A": [8.3, 8.8], "doubts": ["Some of these results are doubtful; see the notes after them."], "results": {"r²SCAN": {"specific_resistance_fOhm_m2": 1.95, "conductance_per_fOhm_m2": 0.2816, "perfect_crystal's_ballistic_conductance_per_fOhm_m2": 0.624, "percent_of_channels_reflected": 54.9, "program's_estimate_of_the_k_sum's_error_in_the_conductance_percent": 0.7}, "PBEsol": {"specific_resistance_fOhm_m2": 1.92, "conductance_per_fOhm_m2": 0.2838, "perfect_crystal's_ballistic_conductance_per_fOhm_m2": 0.623, "percent_of_channels_reflected": 54.5, "program's_estimate_of_the_k_sum's_error_in_the_conductance_percent": 0.7}, "LAK": {"specific_resistance_fOhm_m2": 1.93, "conductance_per_fOhm_m2": 0.2839, "perfect_crystal's_ballistic_conductance_per_fOhm_m2": 0.629, "percent_of_channels_reflected": 54.8, "program's_estimate_of_the_k_sum's_error_in_the_conductance_percent": 0.7}}, "clean_boundary's_specific_resistance_fOhm_m2": {"r²SCAN": 1.94, "PBEsol": 1.92, "LAK": 1.91}, "added_resistance_fOhm_m2": {"r²SCAN": 0.01, "PBEsol": 0.0, "LAK": 0.02}, "added_as_percent_of_the_clean": {"r²SCAN": 0, "PBEsol": 0, "LAK": 1}, "agreement": "The change is within our margin of 3% in every method.", "in_r²SCAN": {"guest's_neighbours_within_1.25_times_its_shortest_bonds_A": {"Ti": [2.44, 2.57, 2.7, 2.78], "Si": [2.75, 2.77, 2.83, 2.94, 2.95, 3.1]}, "widening_over_the_clean_boundary_A": 0.1, "grains'_slide_from_the_start_A": 0.15, "largest_change_in_a_distance_under_3.5_A_from_the_start_A": 0.19, "guest's_Bader_charge_e": -0.78}, "notes_on_the_results": {"doubts": ["In r²SCAN and PBEsol and LAK this cell or the clean one lacks the second, refined self-consistent run, so their difference is less sure."]}}, {"guests_per_nm2": 2.74, "guests'_spacing_along_their_rows_and_between_those_A": [4.9, 7.5], "doubts": ["Some of these results are doubtful; see the notes after them."], "results": {"r²SCAN": {"specific_resistance_fOhm_m2": 1.87, "conductance_per_fOhm_m2": 0.288, "perfect_crystal's_ballistic_conductance_per_fOhm_m2": 0.624, "percent_of_channels_reflected": 53.8, "program's_estimate_of_the_k_sum's_error_in_the_conductance_percent": 0.7}, "PBEsol": {"specific_resistance_fOhm_m2": 1.86, "conductance_per_fOhm_m2": 0.2889, "perfect_crystal's_ballistic_conductance_per_fOhm_m2": 0.623, "percent_of_channels_reflected": 53.6, "program's_estimate_of_the_k_sum's_error_in_the_conductance_percent": 0.7}, "LAK": {"specific_resistance_fOhm_m2": 1.85, "conductance_per_fOhm_m2": 0.2908, "perfect_crystal's_ballistic_conductance_per_fOhm_m2": 0.628, "percent_of_channels_reflected": 53.7, "program's_estimate_of_the_k_sum's_error_in_the_conductance_percent": 0.7}}, "clean_boundary's_specific_resistance_fOhm_m2": {"r²SCAN": 1.94, "PBEsol": 1.92, "LAK": 1.91}, "added_resistance_fOhm_m2": {"r²SCAN": -0.07, "PBEsol": -0.06, "LAK": -0.06}, "added_as_percent_of_the_clean": {"r²SCAN": -4, "PBEsol": -3, "LAK": -3}, "agreement": "All 3 methods with a value have it lower the resistance, by 3% to 4%.", "in_r²SCAN": {"guest's_neighbours_within_1.25_times_its_shortest_bonds_A": {"Ti": [2.44, 2.62, 2.7, 2.83], "Si": [2.52, 2.6, 2.87, 2.91, 2.93, 3.07]}, "widening_over_the_clean_boundary_A": 0.13, "grains'_slide_from_the_start_A": 0.27, "largest_change_in_a_distance_under_3.5_A_from_the_start_A": 0.22, "guest's_Bader_charge_e": -0.8}, "notes_on_the_results": {"doubts": ["In r²SCAN and PBEsol and LAK this cell or the clean one lacks the second, refined self-consistent run, so their difference is less sure."]}}], "the_boundary": {"about": "In r²SCAN, for the clean boundary in the periodic bicrystal. A bond joins unlike atoms within 3.47 Å. An atom is disturbed if its neighbours lie, as a root mean square, over a tenth of the shortest bond from their places in either grain.", "lattice_constants_A": [4.779, 8.228, 8.521], "energy_J_m2": 0.543, "excess_volume_A3_per_A2": -0.03, "repeat's_area_A2": 36.6, "the_boundary's_plane_is": "no mirror or glide plane", "disturbed_atoms_per_nm2": 32.8, "net_bonds_missing_per_nm2": 2.7, "shortest_distances_A": {"bicrystal": {"Si–Si": 2.42, "Si–Ti": 2.49, "Ti–Ti": 3.11}, "bulk": {"Si–Si": 2.52, "Si–Ti": 2.55, "Ti–Ti": 3.19}}}, "structure_at_2.74_guests_per_nm2": {"guest's_place_among_the_atoms_between_counted_from_0": 29, "repeat_in_the_plane_A": [[4.885, 0.0, 0.0], [1.3787, 7.4844, 0.0]], "lower_crystal": {"fills_the_heights_below_A": 2.977, "vectors_A": [[-4.885, 0.0, 0.0], [-1.3787, -7.4844, 0.0], [-2.5475, -3.482, 2.2912]], "atoms_A": [["Ti", 2.506, 3.426, 12.428], ["Ti", 3.779, 4.036, 9.564], ["Si", 5.053, 3.911, 5.583], ["Si", 5.053, 5.381, 7.817], ["Si", 3.779, 2.51, 7.244], ["Si", 3.779, 5.562, 11.884]]}, "atoms_between_A": [["Si", 3.885, 4.862, 3.242], ["Ti", 5.055, 2.389, 3.268], ["Si", 2.715, 7.394, 3.295], ["Si", 1.442, 5.998, 4.956], ["Ti", 2.61, 3.515, 4.988], ["Si", 3.779, 1.042, 5.014], ["Si", 1.334, 1.379, 5.522], ["Ti", 3.884, 6.389, 5.558], ["Si", 5.056, 3.912, 5.581], ["Si", 3.783, 2.512, 7.237], ["Ti", 0.069, 0.035, 7.274], ["Si", 2.608, 5.047, 7.305], ["Si", 5.047, 5.389, 7.815], ["Ti", 1.338, 2.905, 7.857], ["Si", 2.514, 0.427, 7.867], ["Si", 2.607, 6.525, 9.52], ["Ti", 3.77, 4.027, 9.535], ["Si", 4.937, 1.549, 9.577], ["Si", 2.494, 1.906, 10.112], ["Si", 1.336, 4.447, 10.166], ["Ti", 5.045, 6.907, 10.212], ["Si", 4.918, 3.092, 11.788], ["Si", 3.702, 5.445, 11.787], ["Ti", 1.346, 0.527, 11.906], ["Si", 3.825, 1.065, 12.323], ["Si", 1.233, 5.8, 12.394], ["Ti", 2.435, 3.38, 12.473], ["Si", 0.753, 2.073, 14.095], ["Ti", 4.704, 4.441, 14.18], ["Cl", 3.361, 6.926, 14.296], ["Ti", 3.269, 1.436, 14.844], ["Si", 5.842, 6.512, 14.944], ["Si", 2.275, 3.909, 14.979], ["Ti", 0.948, 0.373, 16.517], ["Si", 4.634, 2.814, 16.595], ["Si", 3.515, 5.317, 16.668], ["Si", 2.192, 2.513, 17.076], ["Ti", 1.068, 4.977, 17.076], ["Si", 4.771, 7.457, 17.239], ["Si", 4.654, 1.373, 18.853], ["Ti", 3.48, 3.814, 18.858], ["Si", 2.292, 6.301, 18.906], ["Si", 4.736, 5.96, 19.401], ["Ti", 2.209, 0.954, 19.421], ["Si", 1.042, 3.445, 19.454], ["Si", 2.308, 4.832, 21.115], ["Ti", 6.021, 7.306, 21.138], ["Si", 3.472, 2.301, 21.177], ["Si", 1.032, 1.958, 21.687], ["Ti", 4.749, 4.436, 21.708], ["Si", 3.581, 6.913, 21.752], ["Si", 3.476, 0.826, 23.405], ["Ti", 2.308, 3.305, 23.437], ["Si", 1.138, 5.779, 23.459]], "upper_crystal": {"fills_the_heights_above_A": 23.721, "vectors_A": [[4.885, 0.0, 0.0], [1.3787, 7.4844, 0.0], [2.5475, 3.482, 2.2912]], "atoms_A": [["Ti", 3.582, 3.914, 26.298], ["Ti", 2.308, 3.304, 23.434], ["Si", 1.034, 3.429, 19.454], ["Si", 1.034, 1.959, 21.688], ["Si", 2.308, 4.83, 21.115], ["Si", 2.308, 1.778, 25.754]]}}, "run_times": ["r²SCAN relaxation between two leads, in our DFT code (90 atoms): 16 s on one H200.", "r²SCAN relaxation of a bicrystal and its third vector, in our DFT code, 2 runs (144 atoms): 300 to 512 s each on 32 vCPUs (Intel Xeon).", "r²SCAN relaxation between two leads, in our DFT code, 2 runs (90 to 180 atoms): 183 to 185 s each on 32 vCPUs (AMD EPYC, Intel Xeon).", "r²SCAN transmission in our DFT code, 3 runs (132 to 264 atoms): 889 to 1,921 s each on 32 vCPUs (AMD EPYC, Intel Xeon).", "PBEsol transmission in our DFT code, 3 runs (132 to 264 atoms): 814 to 4,282 s each on 32 vCPUs (AMD EPYC, AMD EPYC 9755, Intel Xeon).", "LAK transmission in our DFT code, 3 runs (132 to 264 atoms): 2,088 to 4,165 s each on 32 vCPUs (AMD EPYC, AMD EPYC 9755, Intel Xeon).", "r²SCAN relaxation of a bicrystal and its third vector, in our DFT code, 2 runs (72 atoms): 118 to 130 s each on 16 vCPUs (Intel Xeon 6975P-C, Intel Xeon Platinum 8375C)."]}